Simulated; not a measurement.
{"formula": "Ba2IrO5", "space_group": "Pnma", "property": "phonon spectrum", "method": {"name": "harmonic phonons by finite displacements in r²SCAN", "program": "The DFT code for the forces and phonopy 4.13 for the interpolation, with our own scripts for the force constants and sums", "known_error": "In our tests of r²SCAN on magnetic insulators, mostly with a U, the highest optical frequency at Γ, without any longitudinal shift, was typically 1% from the measured one and at worst 35% (17 crystals), and the entropy, which lacks the spins' part, up to 22% too low (4)."}, "notes": ["The force constants are from frozen waves at 8 distinct wavevectors, on a superlattice that is at least 11 Å across.", "The LO–TO splitting is from Born charges and ε∞ found by perturbation theory with PBEsol+U, on the crystal as relaxed in PBEsol+U, with a U of 2.5 eV on Ir, so the longitudinal modes and the highest frequency are less sure than the rest.", "The optical frequencies at Γ are without the shift of the longitudinal modes.", "The sums over the modes are given whether or not the crystal survives to each temperature, and leave out anharmonicity, thermal expansion and the spins' part.", "An instability between the calculated wavevectors could be missed, as could a weak one to a uniform strain.", "The Debye temperature is that of a Debye spectrum with the same mean frequency, and can lie far from the usual one, which rests on the sound waves.", "The dispersion's lines are in the reciprocal axes of the conventional cell, and run from Γ up to the wave that doubles the primitive cell. A point with * is interpolated, which is least sure for the lowest branches, and can make a real mode imaginary. At ζ = 0 the longitudinal modes have their shift for that direction. Only the lowest and the highest modes are listed, and … stands for the rest.", "Wavevectors q are in the reciprocal axes of the conventional cell.", "The values leave out spin–orbit coupling.", "The remaining notes are on the crystal's structure and ground state.", "With spin–orbit coupling a gap in r²SCAN is usually too narrow, so it needn't be nearer the real one than the gap without.", "The magnetic orders were compared without spin–orbit coupling, which is strong on Ir, and can change which is lowest.", "r²SCAN can choose the wrong magnetic order, or give one to a crystal that really has none."], "caution": "The crystal's structure or ground state is in some doubt; see the notes after the results.", "structure": {"cell": {"a": 7.348, "b": 5.684, "c": 11.553}, "sites": [["Ba", "4c", 0.0165, 0.25, 0.2128], ["Ba", "4c", 0.3358, 0.25, 0.9202], ["Ir", "4c", 0.3307, 0.25, 0.5637], ["O", "4a", 0, 0, 0], ["O", "4c", 0.2077, 0.25, 0.4127], ["O", "4c", 0.4752, 0.25, 0.6985], ["O", "8d", 0.1803, 0.0092, 0.6182]], "relaxed_in": "r²SCAN", "starting_structure": "a calculated one from the Alexandria database"}, "values": {"has_imaginary_modes": false, "highest_frequency_cm-1": 738, "optical_frequencies_at_gamma_cm-1": [36, 47, 52, 55, 64, 75, 76, 77, 78, 82, 83, 87, 96, 99, 100, 100, 102, 103, 107, 108, 113, 114, 116, 124, 125, 126, 128, 129, 132, 132, 138, 144, 147, 148, 151, 159, 166, 167, 168, 189, 199, 243, 246, 251, 264, 274, 274, 286, 288, 292, 297, 306, 312, 324, 324, 325, 329, 335, 339, 339, 339, 359, 362, 363, 365, 370, 376, 383, 383, 389, 393, 394, 403, 527, 533, 535, 536, 549, 549, 598, 634, 634, 635, 636, 636, 639, 662, 666, 672, 728, 732, 732, 737], "highest_longitudinal_frequency_at_gamma_cm-1": 738, "frequencies_at_zone_boundary_cm-1": {"q = (0, 0, 1/2)": [33, 33, 34, 34, 46, 46, 60, 60, 74, 74, 75, 75, 79, 79, 96, 96, 96, 96, 99, 99, 106, 106, 111, 111, 112, 112, 124, 124, 127, 127, 131, 131, 145, 145, 149, 149, 155, 155, 162, 162, 168, 168, 197, 197, 245, 245, 255, 255, 276, 276, 288, 288, 296, 296, 310, 310, 322, 322, 330, 330, 335, 335, 340, 340, 361, 361, 364, 364, 377, 377, 389, 389, 393, 393, 401, 401, 533, 533, 536, 536, 549, 549, 634, 634, 636, 636, 637, 637, 658, 658, 678, 678, 732, 732, 737, 737], "q = (1/2, 0, 0)": [44, 44, 52, 52, 63, 63, 67, 67, 78, 78, 79, 79, 84, 84, 84, 84, 88, 88, 97, 97, 108, 108, 111, 111, 114, 114, 122, 122, 124, 124, 126, 126, 142, 142, 149, 149, 151, 151, 153, 153, 165, 165, 201, 201, 249, 249, 256, 256, 282, 282, 288, 288, 296, 296, 310, 310, 321, 321, 327, 327, 335, 335, 355, 355, 364, 364, 365, 365, 372, 372, 384, 384, 390, 390, 400, 400, 531, 531, 549, 549, 562, 562, 608, 608, 634, 634, 636, 636, 653, 653, 690, 690, 729, 729, 735, 735], "q = (1/2, 0, 1/2)": [47, 47, 49, 49, 60, 60, 70, 70, 72, 72, 74, 74, 83, 83, 93, 93, 97, 97, 99, 99, 106, 106, 107, 107, 115, 115, 118, 118, 126, 126, 126, 126, 139, 139, 146, 146, 151, 151, 155, 155, 167, 167, 199, 199, 249, 249, 257, 257, 282, 282, 288, 288, 297, 297, 311, 311, 323, 323, 326, 326, 333, 333, 357, 357, 360, 360, 365, 365, 372, 372, 385, 385, 394, 394, 396, 396, 532, 532, 549, 549, 565, 565, 605, 605, 634, 634, 636, 636, 650, 650, 689, 689, 730, 730, 735, 735], "q = (0, 1/2, 1/2)": [52, 52, 58, 58, 65, 65, 68, 68, 72, 72, 81, 81, 86, 86, 94, 94, 95, 95, 101, 101, 102, 102, 113, 113, 117, 117, 123, 123, 126, 126, 129, 129, 134, 134, 151, 151, 154, 154, 160, 160, 221, 221, 226, 226, 232, 232, 236, 236, 295, 295, 299, 299, 312, 312, 313, 313, 323, 323, 329, 329, 351, 351, 353, 353, 362, 362, 365, 365, 389, 389, 389, 389, 395, 395, 405, 405, 528, 528, 540, 540, 566, 566, 584, 584, 633, 633, 650, 650, 672, 672, 698, 698, 723, 723, 725, 725], "q = (0, 1/2, 0)": [55, 55, 57, 57, 66, 66, 70, 70, 72, 72, 78, 78, 88, 88, 90, 90, 100, 100, 101, 101, 103, 103, 111, 111, 119, 119, 121, 121, 123, 123, 133, 133, 137, 137, 146, 146, 157, 157, 160, 160, 220, 220, 224, 224, 232, 232, 240, 240, 296, 296, 298, 298, 310, 310, 316, 316, 320, 320, 330, 330, 350, 350, 354, 354, 362, 362, 366, 366, 389, 389, 391, 391, 397, 397, 402, 402, 528, 528, 540, 540, 567, 567, 584, 584, 634, 634, 650, 650, 672, 672, 699, 699, 721, 721, 725, 725], "q = (1/2, 1/2, 1/2)": [61, 61, 61, 61, 74, 74, 74, 74, 82, 82, 82, 82, 87, 87, 87, 87, 96, 96, 96, 96, 106, 106, 106, 106, 121, 121, 121, 121, 133, 133, 133, 133, 145, 145, 145, 145, 158, 158, 158, 158, 218, 218, 218, 218, 232, 232, 232, 232, 300, 300, 300, 300, 309, 309, 309, 309, 327, 327, 327, 327, 352, 352, 352, 352, 365, 365, 365, 365, 387, 387, 387, 387, 398, 398, 398, 398, 528, 528, 528, 528, 575, 575, 575, 575, 643, 643, 643, 643, 685, 685, 685, 685, 724, 724, 724, 724], "q = (1/2, 1/2, 0)": [61, 61, 61, 61, 74, 74, 74, 74, 82, 82, 82, 82, 91, 91, 91, 91, 93, 93, 93, 93, 108, 108, 108, 108, 120, 120, 120, 120, 133, 133, 133, 133, 143, 143, 143, 143, 159, 159, 159, 159, 218, 218, 218, 218, 232, 232, 232, 232, 300, 300, 300, 300, 309, 309, 309, 309, 327, 327, 327, 327, 352, 352, 352, 352, 365, 365, 365, 365, 388, 388, 388, 388, 397, 397, 397, 397, 528, 528, 528, 528, 575, 575, 575, 575, 644, 644, 644, 644, 684, 684, 684, 684, 723, 723, 723, 723]}, "dispersion_cm-1": {"(ζ, 0, 0)": {"ζ = 0": [0, 0, 0, 36, 47, 51, 55, 70, 75, 76, 77, 78, 82, 83, 87, 96, 99, "…", 682, 728, 732, 732, 738], "ζ = 1/4*": [27, 27, 45, 46, 51, 58, 60, 70, 74, 74, 79, 79, 82, 82, 90, "…", 685, 729, 732, 732, 737], "ζ = 1/2": [44, 44, 52, 52, 63, 63, 67, 67, 78, 78, 79, 79, 84, 84, 84, 84, 88, 88, 97, 97, 108, 108, 111, 111, 114, 114, 122, 122, 124, 124, 126, 126, "…", 636, 636, 653, 653, 690, 690, 729, 729, 735, 735]}, "(0, ζ, 0)": {"ζ = 0": [0, 0, 0, 36, 47, 51, 55, 64, 75, 76, 77, 78, 82, 83, 87, 96, 99, "…", 673, 728, 732, 732, 737], "ζ = 1/4*": [36, 38, 41, 53, 54, 57, 68, 70, 73, 75, 78, 82, 85, 87, 90, "…", 686, 726, 728, 730, 734], "ζ = 1/2": [55, 55, 57, 57, 66, 66, 70, 70, 72, 72, 78, 78, 88, 88, 90, 90, 100, 100, 101, 101, 103, 103, 111, 111, 119, 119, 121, 121, 123, 123, "…", 650, 650, 672, 672, 699, 699, 721, 721, 725, 725]}, "(0, 0, ζ)": {"ζ = 0": [0, 0, 0, 36, 47, 51, 55, 64, 75, 76, 77, 78, 82, 83, 87, 96, 99, "…", 672, 732, 732, 735, 737], "ζ = 1/4*": [17, 18, 32, 39, 43, 47, 54, 65, 73, 76, 76, 76, 81, 88, 90, "…", 677, 732, 732, 736, 737], "ζ = 1/2": [33, 33, 34, 34, 46, 46, 60, 60, 74, 74, 75, 75, 79, 79, 95, 95, 96, 96, 99, 99, 106, 106, 111, 111, 112, 112, 124, 124, 127, 127, "…", 637, 637, 658, 658, 678, 678, 732, 732, 737, 737]}}, "density_of_states": {"bin_width_cm-1": 40, "percent_of_modes": [1, 11, 16, 13, 3, 4, 3, 8, 8, 11, 1, 0, 0, 5, 3, 3, 4, 2, 4]}, "mean_frequency_cm-1": 294, "mean_frequency_by_element_cm-1": {"Ba": 99, "Ir": 194, "O": 392}, "debye_temperature_of_the_mean_frequency_K": 564, "widest_gap_cm-1": 120, "branch_groups": [{"branches": 48, "range_cm-1": [0, 264], "kinetic_energy_percent": {"Ba": 50, "O": 31, "Ir": 20}}, {"branches": 28, "range_cm-1": [274, 405], "kinetic_energy_percent": {"O": 94}}, {"branches": 16, "range_cm-1": [525, 699], "kinetic_energy_percent": {"O": 94}}, {"branches": 4, "range_cm-1": [721, 738], "kinetic_energy_percent": {"O": 98}}], "zero_point_energy_meV_per_atom": 54.7, "vibrational_free_energy_meV_per_atom": {"50 K": 54, "100 K": 51, "200 K": 37, "298 K": 14, "600 K": -93, "1000 K": -292}, "vibrational_entropy_J_per_K_mol_atoms": {"50 K": 2.9, "100 K": 8.6, "200 K": 18.3, "298 K": 25.9, "600 K": 41.4, "1000 K": 53.7}, "isochoric_heat_capacity_J_per_K_mol_atoms": {"50 K": 5.6, "100 K": 10.9, "200 K": 17.2, "298 K": 20.4, "600 K": 23.5, "1000 K": 24.4}, "isochoric_specific_heat_at_298_K_J_per_g_K": 0.298, "mean_on_site_force_constant_N_per_m": {"Ba": 92, "Ir": 714, "O": 178}, "rms_displacement_along_one_axis_at_298_K_Å": {"Ba": 0.09, "Ir": 0.063, "O": 0.102}, "rms_displacement_along_one_axis_at_0_K_Å": {"Ba": 0.038, "Ir": 0.027, "O": 0.061}, "rms_displacement_by_axis_at_298_K_Å": {"Ba": {"a": 0.097, "b": 0.085, "c": 0.089}, "Ir": {"a": 0.065, "b": 0.06, "c": 0.064}, "O": {"a": 0.107, "b": 0.097, "c": 0.102}}}, "ground_state": {"method": "r²SCAN", "program": "dft", "energy_above_hull_meV_per_atom": 0, "magnetic_order": "antiferromagnetic"}, "notes_on_the_results": {"notes": ["The zone's boundary is listed only where a wave doubles the cell. The softest mode there has 57% of its kinetic energy on Ba, 31% on Ir and 12% on O, and moves the atoms mostly along a. Ba moves furthest.", "The forces are those of its calculated antiferromagnetic order at 0 K.", "The remaining notes are on the crystal's structure and ground state.", "The ground state's band edges weren't searched for again with spin–orbit coupling, so its gap with that may be too wide.", "Without a U, the gap in r²SCAN of a compound with moments on an open d shell can be several times too narrow."]}, "run_times": {"this_property": ["r²SCAN single point, 131 runs (spin-polarised): from 84 s (32 atoms, 128 k-points) to 10 min (64 atoms, 64 k-points) on 16 vCPUs, summing to 7.2 h.", "PBEsol+U single point (32 atoms, 24 k-points, spin-polarised): 39 s on 4 vCPUs (AMD EPYC).", "PBEsol+U single point, 2 runs (32 atoms, spin-polarised): 39 s (80 k-points) and 40 s (96 k-points) on 16 vCPUs (AMD EPYC).", "PBEsol+U relaxation (32 atoms, 48 k-points, spin-polarised, 6 steps): 47 s on 16 vCPUs (AMD EPYC).", "PBEsol+U single point with band energies, 3 runs (32 atoms, 80 k-points, spin-polarised): from 53 s (bands at 7 k-points) to 98 s (bands at 87 k-points) on 16 vCPUs (AMD EPYC), summing to 3.6 min.", "PBEsol+U DFPT permittivity and Born charges with their ground state (32 atoms, 80 k-points, 320-point k-mesh for the field's response in a reduced basis, spin-polarised): 15 min on 32 vCPUs (AMD EPYC).", "phonopy, phonon spectrum and thermal properties from given force constants (32 atoms): 6 s on 4 vCPUs (AMD EPYC).", "phonopy, phonon density of states from given force constants (32 atoms): 3 s on 4 vCPUs (AMD EPYC).", "phonopy, phonon dispersion from given force constants (32 atoms): 2 s on 4 vCPUs (AMD EPYC).", "Together these used 124 vCPU-hours."]}}